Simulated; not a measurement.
{"formula": "GaAlP2", "space_group": "I-42d", "property": "point defect", "of": {"defect": "Ga on Al's site"}, "method": {"name": "DD-RSH-CAM supercell at one k-point, with the atoms held where r²SCAN left them after a search in PBEsol, and corrected for its size", "program": "VASP 6.6.1, with our DFT code for the band gap and the permittivities, and pydefect 0.10.1 for the correction", "known_error": "This sort of defect wasn't checked systematically, but donors' levels deeper than 0.1 eV were 0.4 eV from measured ones on average, and anion vacancies' 0.2 eV."}, "notes": ["An electron that might trap itself beside it wasn't sought. Only the nearest neighbours are listed, so longer bonds may be left out.", "The remaining notes are on the crystal's structure and ground state.", "The gap in r²SCAN is typically 20 to 30% too narrow, by our tests."], "caution": "Some of these results are doubtful; see the notes after them.", "structure": {"cell": {"a": 5.465, "c": 10.935}, "sites": [["Ga", "4a", 0, 0, 0], ["Al", "4b", 0, 0, 0.5], ["P", "8d", 0.2496, 0.25, 0.125]], "relaxed_in": "r²SCAN", "starting_structure": "a calculated one from the Alexandria database"}, "values": {"host_band_gap_eV": 2.4, "stable_charges": [0], "transition_levels": []}, "ground_state": {"method": "r²SCAN", "program": "our DFT code", "energy_above_hull_meV_per_atom": 4, "magnetic_order": "none"}, "notes_on_the_results": {"notes": ["Charges from +2 to −2 were calculated, in a supercell of 48 atoms whose images lie 10.2 Å apart. There, at one mean-value k-point, away from Γ, VASP relaxed 17 defect structures with PBEsol, and then, with r²SCAN, the best at each charge that the defect held. A relaxation stops, often at its first step in the second functional, once it is predicted to gain under 4 meV more in the first or 8 meV in the second, and that gain is counted. One that runs out of steps may have up to 50 meV left. The size correction (after Kumagai and Oba) uses a static permittivity of 10.4.", "VASP then ran DD-RSH-CAM on one of the defect's structures and on the perfect cell, with the atoms held. Those are the states that were stable in r²SCAN or might become so, and the hybrid hasn't tested any other charge. The valence-band top is the perfect cell's highest level, moved by r²SCAN's step from its k-point to the true top, and the gap of 2.4 eV is DD-RSH-CAM's by our DFT code. DD-RSH-CAM's share of exact exchange falls from 100% at short range to 12% at long range, which is the inverse of the crystal's electronic permittivity, and is half way between at 0.4 Å.", "The defect is neutral at every Fermi level, with no level found in the gap. No positive state was found to be stable in the gap. No negative state was found to be stable in the gap.", "Counting from the valence-band top, the study from r²SCAN's energies, in HSE06's gap of 2.3 eV, has no level in the gap.", "At a charge of 0, it has 4 P at 2.37 Å, where Al had 4 P at 2.37 Å.", "Another form of this crystal is 1 meV per atom lower, so this one may be unstable to a distortion that this supercell can't hold."]}, "run_times": {"this_property": ["Our DFT code, r²SCAN DFPT permittivity and Born charges with their ground state (8 atoms, 5×5×5 k-mesh, further k-points of its own for the field's response): 15 s on 16 vCPUs (AMD EPYC).", "Our DFT code, RPA@r²SCAN dielectric matrix at one q-point with its ground state (8 atoms, 4 k-points, 681 empty bands, 150 eV screening cutoff): 12 s on 16 vCPUs (AMD EPYC).", "Our DFT code, DD-RSH-CAM single point (8 atoms, 75 k-points): 23 s on 16 vCPUs (AMD EPYC).", "Our DFT code, DD-RSH-CAM's screened stand-in single point with band energies (8 atoms, 75 k-points, bands at 3 k-points): 42 s on 16 vCPUs (AMD EPYC).", "Our DFT code, r²SCAN single point (8 atoms, 75 k-points): 6 s on 4 vCPUs (AMD EPYC).", "Our DFT code, HSE06 single point with band energies (8 atoms, 75 k-points, bands at 3 k-points): 28 s on 16 vCPUs (AMD EPYC).", "Our DFT code, r²SCAN single point with band energies (8 atoms, 147 k-points, bands at 4 k-points): 9 s on 4 vCPUs (AMD EPYC).", "Our DFT code, r²SCAN DFPT Γ-point phonons, permittivity and Born charges with their ground state (8 atoms, 5×5×5 k-mesh, further k-points of its own for the field's response): 27 s on 16 vCPUs (AMD EPYC).", "pydefect, finite-size charge corrections, 14 runs: 2 s each on 4 vCPUs (AMD EPYC), summing to 28 s.", "Its runs, timed or not, include those on the perfect crystal, and the semilocal search for the defect's structures."]}}